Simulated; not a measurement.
{"material": "amorphous Ge₂Sc₂O₇ on Si", "family": "amorphous insulators on silicon, germanium and other cubic channels", "design": {"channel": "Si", "host": "Sc", "guest": "Ge", "share": 0.5, "nitrogen": 0}, "what": "one cell of amorphous Ge₂Sc₂O₇", "formula": "Sc20Ge20O70", "method": "Quenched from the melt with the learned potential PET-MAD, which also gave the vibrations, and relaxed with its cell in r²SCAN (our DFT code). The gap with vibrations is from one snapshot, so its difference from the gap at rest is noisy. A gap is at Γ. It passes over one filled level for every 20 anions, and up to as many empty ones that are spread over fewer than ten atoms. The optical permittivity is from r²SCAN in VASP.", "check_against_measurements": {"summary": "This method failed its check, against internal photoemission from one group on 12 channels and photoemission from seven groups on silicon. Between channels, a change in the insulator's conduction edge over the channel's valence edge was 0.68 eV off (root mean square), where 0.5 was allowed and predicting no change gives 0.70. A change of insulator was 0.69 eV off for electrons, against 0.64, and 0.87 for holes, against 0.92. Without silica, both were about twice as far off as predicting no change. Against internal photoemission, the conduction edges of insulators other than silica lay 0.5 eV too low on silicon, on average, and 0.5 eV too high on germanium. Barriers for holes were 0.7 eV too high on average, and Al₂O₃'s and HfO₂'s on silicon 0.9 to 2.3 eV too high. Nine of the alloy channels weren't compared, SiGe among them. The channel's gap, which the barrier for electrons subtracts, is unchecked, as are the density, the permittivity and the bonds.", "properties": {}}, "caveats": ["By our own rule, a cell is partly crystallised if its cations' strongest Bragg peak is over half a perfect crystal's. Glassy ones have 0.15 to 0.4 of it, and some lie between.", "The hybrid's gaps of these glasses can miss those of real films by about 2 eV either way. Silica's is 9.9 eV against a measured 8.9 (Afanas'ev and Stesmans, 2000)."], "quench_ps": 14.7, "partly_crystallised": false, "density_g_cm3": 3.882, "optical_permittivity_zz": 3.358, "gap_ev": {"r2scan": 4.081, "hse06": 5.224, "dielectric_dependent_pbe0": 6.459, "dielectric_dependent_pbe0_with_vibrations": 6.16}, "cations": {"Ge": {"anions_around": 4.5, "median_bond_angstrom": 1.782}, "Sc": {"anions_around": 5.85, "median_bond_angstrom": 2.121}}, "largest_force_left_ev_angstrom": 0.04, "structure_from_learned_potential": {"lattice_angstrom": [[11.482, 0.0, 0.0], [0.0, 11.482, 0.0], [0.0, 0.0, 11.482]], "sites_fractional": [["Sc", 0.2811, 0.8919, 0.9283], ["O", 0.8764, 0.6098, 0.0181], ["O", 0.5962, 0.8719, 0.6717], ["Sc", 0.7118, 0.5617, 0.0577], ["Ge", 0.2714, 0.0972, 0.7144], ["Sc", 0.4587, 0.6533, 0.0649], ["O", 0.1927, 0.4804, 0.5649], ["Ge", 0.1111, 0.5887, 0.4953], ["Ge", 0.7324, 0.9137, 0.6219], ["O", 0.9972, 0.0913, 0.328], ["Ge", 0.4921, 0.3681, 0.146], ["O", 0.2771, 0.2484, 0.7044], ["O", 0.5122, 0.8968, 0.3726], ["Ge", 0.1695, 0.7999, 0.334], ["Ge", 0.7156, 0.4062, 0.5603], ["Ge", 0.9897, 0.5336, 0.9491], ["O", 0.7013, 0.4696, 0.4275], ["O", 0.671, 0.0307, 0.5294], ["Ge", 0.5826, 0.7985, 0.8319], ["O", 0.2519, 0.0601, 0.861], ["O", 0.8804, 0.8439, 0.0638], ["O", 0.9433, 0.4717, 0.8226], ["O", 0.4453, 0.4023, 0.7119], ["Sc", 0.9927, 0.219, 0.0118], ["O", 0.8135, 0.5235, 0.2217], ["O", 0.4692, 0.3271, 0.2912], ["Ge", 0.2744, 0.5674, 0.9161], ["O", 0.2493, 0.1816, 0.3495], ["O", 0.0518, 0.4891, 0.396], ["O", 0.6424, 0.2686, 0.5491], ["O", 0.1168, 0.8454, 0.0253], ["O", 0.8634, 0.245, 0.904], ["O", 0.6997, 0.0548, 0.0309], ["O", 0.925, 0.2655, 0.1606], ["Sc", 0.4539, 0.2565, 0.6217], ["Sc", 0.3636, 0.749, 0.7169], ["O", 0.1115, 0.629, 0.939], ["O", 0.2565, 0.5402, 0.085], ["O", 0.9751, 0.8669, 0.8161], ["O", 0.2807, 0.5966, 0.762], ["Ge", 0.8891, 0.1864, 0.2851], ["O", 0.5058, 0.0727, 0.1963], ["O", 0.2236, 0.4199, 0.8984], ["O", 0.8671, 0.3841, 0.6019], ["Sc", 0.6217, 0.0495, 0.3363], ["Sc", 0.55, 0.5112, 0.8049], ["O", 0.1611, 0.3803, 0.2319], ["O", 0.7083, 0.2079, 0.7547], ["Sc", 0.3158, 0.1477, 0.0034], ["O", 0.4873, 0.7998, 0.1706], ["Ge", 0.2054, 0.3849, 0.0759], ["O", 0.6833, 0.4694, 0.6906], ["O", 0.871, 0.1584, 0.5413], ["Ge", 0.166, 0.6932, 0.0855], ["O", 0.6052, 0.7088, 0.9757], ["O", 0.2192, 0.8342, 0.7747], ["Sc", 0.2685, 0.4216, 0.7184], ["O", 0.7136, 0.7131, 0.1687], ["O", 0.3642, 0.8322, 0.5744], ["O", 0.2335, 0.9376, 0.3558], ["O", 0.2451, 0.7684, 0.204], ["O", 0.1651, 0.2374, 0.0319], ["O", 0.0365, 0.4209, 0.0473], ["Ge", 0.6003, 0.7977, 0.28], ["O", 0.696, 0.9138, 0.2442], ["O", 0.8603, 0.6819, 0.3701], ["O", 0.6122, 0.6725, 0.3677], ["O", 0.0153, 0.8078, 0.3193], ["O", 0.3003, 0.719, 0.9917], ["Ge", 0.9443, 0.2878, 0.5111], ["Sc", 0.706, 0.8628, 0.0579], ["Sc", 0.9899, 0.4382, 0.2312], ["Sc", 0.3747, 0.9327, 0.2252], ["O", 0.3593, 0.3237, 0.0802], ["O", 0.4799, 0.1176, 0.4373], ["Ge", 0.9391, 0.7891, 0.465], ["Sc", 0.1916, 0.3569, 0.4115], ["O", 0.6983, 0.8869, 0.8798], ["Ge", 0.9852, 0.8968, 0.9635], ["O", 0.5436, 0.5127, 0.141], ["Ge", 0.3939, 0.2232, 0.3728], ["O", 0.803, 0.811, 0.5402], ["O", 0.537, 0.6749, 0.7492], ["O", 0.7463, 0.1513, 0.2957], ["Ge", 0.5749, 0.1337, 0.0686], ["Sc", 0.0835, 0.8776, 0.6844], ["O", 0.2089, 0.6871, 0.4287], ["Ge", 0.7371, 0.1502, 0.6156], ["O", 0.439, 0.8532, 0.8533], ["O", 0.0528, 0.6286, 0.1722], ["O", 0.0898, 0.2497, 0.5083], ["O", 0.6081, 0.2817, 0.0973], ["O", 0.8048, 0.0183, 0.7049], ["O", 0.4302, 0.5422, 0.9324], ["O", 0.9069, 0.3219, 0.3663], ["Sc", 0.121, 0.0609, 0.4404], ["O", 0.0137, 0.6871, 0.5632], ["O", 0.3592, 0.322, 0.4895], ["O", 0.3115, 0.991, 0.079], ["Sc", 0.7884, 0.0872, 0.8762], ["Sc", 0.4738, 0.9482, 0.5469], ["Ge", 0.7391, 0.5892, 0.3428], ["O", 0.4789, 0.1374, 0.9535], ["O", 0.9544, 0.048, 0.9668], ["O", 0.6857, 0.4642, 0.9162], ["Sc", 0.7971, 0.3792, 0.8115], ["O", 0.1639, 0.035, 0.6274], ["O", 0.022, 0.9114, 0.5161], ["O", 0.4149, 0.0796, 0.659], ["Sc", 0.9012, 0.7114, 0.1864]]}, "structure_after_r2scan": {"lattice_angstrom": [[11.458, -0.017, -0.067], [-0.017, 11.573, 0.218], [-0.067, 0.218, 11.203]], "sites_fractional": [["Sc", 0.2778, 0.8855, 0.9249], ["O", 0.8789, 0.6216, 0.006], ["O", 0.605, 0.8756, 0.6712], ["Sc", 0.7201, 0.5619, 0.055], ["Ge", 0.2636, 0.0961, 0.7144], ["Sc", 0.4605, 0.6517, 0.0728], ["O", 0.2168, 0.4767, 0.5491], ["Ge", 0.1218, 0.5836, 0.4897], ["Ge", 0.7437, 0.91, 0.6182], ["O", 0.004, 0.1003, 0.3234], ["Ge", 0.474, 0.3699, 0.1714], ["O", 0.2884, 0.2326, 0.7756], ["O", 0.4997, 0.9057, 0.3702], ["Ge", 0.1755, 0.8012, 0.3299], ["Ge", 0.7117, 0.4064, 0.5411], ["Ge", 0.9916, 0.5451, 0.9394], ["O", 0.6913, 0.4762, 0.4066], ["O", 0.6844, 0.0223, 0.5142], ["Ge", 0.5814, 0.8025, 0.8293], ["O", 0.217, 0.0398, 0.8541], ["O", 0.872, 0.8483, 0.0708], ["O", 0.9476, 0.4892, 0.8075], ["O", 0.4572, 0.3879, 0.7626], ["Sc", 0.9807, 0.2215, 0.9939], ["O", 0.8221, 0.525, 0.2162], ["O", 0.4305, 0.3469, 0.3236], ["Ge", 0.2811, 0.5622, 0.912], ["O", 0.2589, 0.1894, 0.3934], ["O", 0.0576, 0.4896, 0.3884], ["O", 0.6635, 0.2646, 0.5206], ["O", 0.1126, 0.8409, 0.0278], ["O", 0.8545, 0.2428, 0.8677], ["O", 0.6869, 0.0696, 0.0246], ["O", 0.9164, 0.268, 0.1451], ["Sc", 0.4845, 0.2236, 0.7387], ["Sc", 0.3606, 0.7452, 0.7098], ["O", 0.1192, 0.6307, 0.9297], ["O", 0.2563, 0.5362, 0.0864], ["O", 0.968, 0.8651, 0.8202], ["O", 0.2931, 0.5822, 0.7519], ["Ge", 0.8912, 0.1901, 0.2782], ["O", 0.501, 0.072, 0.1824], ["O", 0.2275, 0.4176, 0.9005], ["O", 0.8639, 0.3956, 0.5923], ["Sc", 0.6199, 0.0534, 0.326], ["Sc", 0.5577, 0.5174, 0.8095], ["O", 0.153, 0.3686, 0.2257], ["O", 0.6604, 0.1707, 0.7375], ["Sc", 0.2976, 0.1573, 0.9703], ["O", 0.4931, 0.8085, 0.1622], ["Ge", 0.2004, 0.3806, 0.0693], ["O", 0.6716, 0.4587, 0.6766], ["O", 0.8814, 0.1656, 0.5563], ["Ge", 0.1713, 0.6856, 0.0825], ["O", 0.6097, 0.7078, 0.9766], ["O", 0.2158, 0.824, 0.7667], ["Sc", 0.2927, 0.4059, 0.7075], ["O", 0.713, 0.6995, 0.1791], ["O", 0.3678, 0.8399, 0.5693], ["O", 0.2326, 0.9419, 0.3415], ["O", 0.251, 0.7643, 0.2001], ["O", 0.1533, 0.2341, 0.0247], ["O", 0.032, 0.4245, 0.036], ["Ge", 0.5855, 0.8059, 0.2938], ["O", 0.6924, 0.9089, 0.2493], ["O", 0.8567, 0.6851, 0.3678], ["O", 0.6078, 0.6813, 0.3804], ["O", 0.0214, 0.8004, 0.3154], ["O", 0.3044, 0.7155, 0.9878], ["Ge", 0.946, 0.2964, 0.5122], ["Sc", 0.6941, 0.8591, 0.0671], ["Sc", 0.9868, 0.4399, 0.2232], ["Sc", 0.3739, 0.9424, 0.213], ["O", 0.3515, 0.3185, 0.0891], ["O", 0.4886, 0.1117, 0.4349], ["Ge", 0.945, 0.7773, 0.4667], ["Sc", 0.1931, 0.3598, 0.403], ["O", 0.6898, 0.8968, 0.8873], ["Ge", 0.9794, 0.8989, 0.9683], ["O", 0.5359, 0.5105, 0.1573], ["Ge", 0.4036, 0.2324, 0.4325], ["O", 0.8153, 0.8001, 0.5543], ["O", 0.5381, 0.6799, 0.7463], ["O", 0.7509, 0.1473, 0.2902], ["Ge", 0.5637, 0.1486, 0.0583], ["Sc", 0.0794, 0.8916, 0.6905], ["O", 0.2177, 0.6906, 0.4315], ["Ge", 0.7356, 0.1453, 0.6005], ["O", 0.4371, 0.854, 0.8469], ["O", 0.0552, 0.6221, 0.168], ["O", 0.0922, 0.2691, 0.52], ["O", 0.5893, 0.2852, 0.1194], ["O", 0.812, 0.0154, 0.7009], ["O", 0.437, 0.5468, 0.938], ["O", 0.9086, 0.3215, 0.36], ["Sc", 0.1301, 0.0617, 0.4335], ["O", 0.0167, 0.6669, 0.5596], ["O", 0.3881, 0.2987, 0.5679], ["O", 0.3152, 0.0003, 0.0593], ["Sc", 0.7771, 0.0788, 0.8685], ["Sc", 0.4778, 0.9561, 0.5508], ["Ge", 0.7312, 0.6031, 0.3252], ["O", 0.4752, 0.1667, 0.9283], ["O", 0.9451, 0.0492, 0.965], ["O", 0.6992, 0.4681, 0.9116], ["Sc", 0.8078, 0.3972, 0.793], ["O", 0.1582, 0.0468, 0.618], ["O", 0.0289, 0.8993, 0.5147], ["O", 0.4081, 0.0702, 0.6726], ["Sc", 0.9093, 0.7102, 0.1857]]}, "run_times": ["r²SCAN and HSE06 on the channel's crystal in our DFT code (8 atoms): 26 s on 16 vCPUs (Intel Xeon).", "melt, quench and vibrations of the glass with PET-MAD, 6 runs (110 atoms): 2,510 to 2,590 s each on 4 vCPUs (AMD EPYC).", "r²SCAN relaxation of the glass in our DFT code, 6 runs (110 atoms): 174 to 908 s each on 16 vCPUs (AMD EPYC, Intel Xeon).", "levels of the glass in our DFT code, once with HSE06 and twice with dielectric-dependent PBE0, 6 runs (110 atoms): 329 to 1,428 s each on 16 vCPUs (AMD EPYC).", "melt and quench of the insulator on the channel with PET-MAD, 10 runs (225 atoms): 663 to 1,598 s each on 16 vCPUs (AMD EPYC, Intel Xeon).", "r²SCAN relaxation of the stack in our DFT code, 10 runs (225 atoms): 135 to 292 s each on 16 vCPUs (AMD EPYC, Intel Xeon)."]}